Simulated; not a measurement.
{"formula": "Sr2AgZnF8", "space_group": "P-1", "property": "refractive index and optical absorption", "method": {"name": "r²SCAN by independent particles, moved to HSE06's gap, without excitons, local fields, phonons or spin–orbit coupling", "program": "dft", "known_error": "We have no test on magnets, and in our tests on 54 other crystals with direct gaps over 1.2 eV, it missed the refractive index measured below the gap by 3% on average."}, "notes": ["In a magnet one shift for all transitions is crude, and those within an ion's own shell, which colour many such crystals, are missing.", "The onsets share the error of HSE06's gap. We have no test on such magnets, and in our tests on 44 magnetic insulators of 3d metals HSE06 missed the measured gap by 0.7 eV on average.", "The remaining notes are on the crystal's structure and ground state.", "r²SCAN can choose the wrong magnetic order, or give one to a crystal that really has none."], "caution": "The crystal's structure or ground state is in some doubt; see the notes after the results.", "values": {"refractive_index_at_long_wavelengths": 1.54, "electronic_permittivity": 2.36, "refractive_index_at_589_nm": 1.55, "refractive_index_at_589_nm_by_polarisation": {"at 44° from b": 1.48, "at 45° from a": 1.58, "at 46° from b": 1.6}, "birefringence_at_long_wavelengths": 0.106, "birefringence_at_589_nm": 0.122, "abbe_number": 38, "onset_of_direct_absorption_at_1_per_μm_eV": 3.74, "onset_above_band_gap_eV": 0.68, "onset_of_direct_absorption_at_10_per_μm_eV": 5.0, "direct_absorption_at_589_nm_per_μm": 0, "efficiency_of_an_ideal_solar_cell_0.5_μm_thick_by_direct_absorption_percent": 0.3}, "structure": {"cell": {"a": 4.097, "b": 5.474, "c": 8.124, "alpha": 82.49, "beta": 88.67, "gamma": 82.14}, "sites": [["Ag", "1a", 0, 0, 0], ["Sr", "2i", 0.4995, 0.4957, 0.2561], ["Zn", "1b", 0, 0, 0.5], ["F", "2i", 0.0534, 0.2351, 0.3015], ["F", "2i", 0.0553, 0.2362, 0.7769], ["F", "2i", 0.4086, 0.7732, 0.4719], ["F", "2i", 0.4328, 0.7561, 0.9762]], "relaxed_in": "r²SCAN", "starting_structure": "a calculated one from the Alexandria database"}, "ground_state": {"method": "r²SCAN", "program": "dft", "energy_above_hull_meV_per_atom": 61, "magnetic_order": "ferromagnetic", "kind_of_order_is_decided_in_this_method": false}, "notes_on_the_results": {"notes": ["Every transition is moved up by 1.79 eV, which makes the least direct gap 3.71 eV, as in HSE06. The band gap in HSE06 is 3.06 eV, and without a phonon or the flip of a spin nothing is absorbed between the two.", "The transition across r²SCAN's least direct gap, at Γ, is forbidden or nearly so: its Kane energy 2|p|²/m is under 0.01 eV. No transition at that point up to 3.0 eV higher has a mean Kane energy of 1 eV.", "The polarisations' onsets lie close together: their spread, from where one reaches 1 per μm to where all do, is 0.03 eV.", "Up to 11 eV, the mean ε₂, smoothed, has peaks of 0.22 at 3.9 eV, 0.82 at 5.1 eV and 1.6 at 6.3 eV.", "Sunlight (AM1.5G) offers 1.6 mA/cm² above the band gap of 3.06 eV, of which a film 500 nm thick on a mirror, with no reflection at its front, absorbs 0.1 by direct transitions. With only the radiative loss of a perfect absorber with that gap, a film's efficiency would be 0.3%.", "The remaining notes are on the crystal's structure and ground state.", "The magnetic order is undecided, since the lowest states are too close to rank with confidence.", "The gap depends on the order: in r²SCAN and on the same k-points, another state, with opposed spins and no net moment, has a gap that is 0.08 eV wider.", "Without a U, the gap in r²SCAN of a compound with moments on an open d shell can be several times too narrow."]}, "run_times": {"this_property": ["HSE06 single point with band energies (12 atoms, 40 k-points, bands at 6 k-points, spin-polarised): 45 s on 16 vCPUs (AMD EPYC).", "r²SCAN single point with independent-particle optics, 2 runs (12 atoms, 216 k-points, spin-polarised): 31 s (1 k-point for the optics, 28 empty bands) and 4.2 min (48 empty bands) on 16 vCPUs (AMD EPYC).", "Together these used 88 vCPU-minutes."]}}